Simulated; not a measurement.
{"step": "MoN(PF3)2* → MoN(PF3)* + PF3*", "face": "β-Mo₂N(001)", "about": "Part of a network of reactions for the thermal atomic layer deposition of Mo2N on itself. The slab was cut from the crystal at rev-vdW-DF2's lattice (a = 4.244, c = 7.987 Å), and is 10.3 Å thick, with its lowest 67% of atoms held and Mo and N outermost. In rev-vdW-DF2 it had the lowest surface energy of 12 endings with the film's own formula, of 8 low-index faces that aren't polar, each in its smallest cell. In rev-vdW-DF2's tests of this slab with Cl, CO and an adatom, a finer k-mesh than the energies' moved an energy of adsorption by up to 0.03 eV (1.3%), a wider cell (where the site was the same) by 0.01 eV (0.4%), and more held layers by 0.01 eV (0.6%), where the percentages are of those energies' mean size. In rev-vdW-DF2 3.5% of the bulk crystal's phonon modes are imaginary, down to 125i cm⁻¹, so it may distort, though this slab didn't. By that functional's static energies this ending would take up more N wherever the film is stable, so a lone fragment here binds to a face that would probably be partly covered. Vibrations are taken on a rigid slab, so by the reduced mass the stretch of a bond to one of its N, other than H's, can be a quarter or more too low. The film is taken to be this form of the crystal, though it may grow in another, or be amorphous.", "method": "Plane-wave PAW DFT in our DFT code. rev-vdW-DF2 made the structures and vibrations, from starts that learned potentials proposed, and r²SCAN+rVV10, optB88-vdW and RPBE are single points on those structures. optB88-vdW is close kin to rev-vdW-DF2, so their agreement shows little, and RPBE has no dispersion, so it binds large fragments too weakly. A star marks what is adsorbed. Each fragment is alone in its cell on a clean face, where a film that grows is crowded and rough. Energies are electronic, with no zero-point energy unless they say so. The slab is Mo108N54, with its lowest 108 atoms held, in a cell of 1.62 nm² by 27.5 Å, with a dipole correction. Its k-mesh is 2×2 shifted for structures and 2×2 shifted for energies, which are extrapolated from a Gaussian smearing of 0.2 eV. Each energy had a search for lower electronic states. rev-vdW-DF2's also tested for a magnet, and the other methods have spin only where it found one. Wavenumbers are with the slab held still, so by the reduced mass the stretch of a bond to one of its atoms is too low, by up to about half where that atom is much the lighter. Reactants and products are each at their lowest found, and apart, from runs that aren't among those timed here. Atoms count as bonded within 1.22 times the sum of their covalent radii plus 0.1 Å, and hollows of different stacking aren't told apart.", "search": "The learned potential PET-MAD began 36 scans and 80 guesses with the bonds half made, and refined the lowest. Another learned potential climbed from 32 copies of the lowest tops. DFT tried 1 of the lowest paths, and a lower one may exist. Moves between sites and conformers are taken to be faster than the step. One calculator jumped between all these structures, which is the likely cause of any warning on its trajectory's energy.", "known_errors": ["Against 15 barriers of small molecules on Ru, Rh, Ir and NiAl, derived from measurements (three are those of functionals that match molecular beams, one of them RPBE), the mean absolute error was 0.41 eV (46% of the mean size) in rev-vdW-DF2, 0.50 (55%) in r²SCAN+rVV10, 0.35 (39%) in optB88-vdW and 0.16 (18%) in RPBE. On average rev-vdW-DF2 put the 7 from the gas 0.56 eV (77%) too low, the 5 splittings on the surface 0.29 eV (31%) too low and the 3 recombinations 0.28 eV (22%) too high. In rev-vdW-DF2, 29 differences between them of over 0.2 eV (0.87 on average) were 58% off, and 86% had the right sign. So rev-vdW-DF2 missed our pass mark (0.2 eV and 25%, with differences under 50% off and 85% right in sign). RPBE met it. Trends between faces are barely tested. No measured case had a halogen, a precursor or a large ligand, or was on Mo or a silicide.", "In all 26 whole reactions that were checked against tabulated enthalpies (of metal halides, carbonyls and RuO₄), all four methods put the way from the gaseous precursor to the film too far uphill, by a mean 1.6 to 1.9 eV a molecule (47% to 57% of the mean size). Their spread doesn't show this error, and how it's shared among the steps is unknown.", "A random 162 steps were searched again on PET-MAD alone, about three times as hard and from another seed. In rev-vdW-DF2 its top was over 0.1 eV lower (about 14% of a typical barrier) in 24, and that much higher in 11. Only 10 of the lower ones were converged saddles that lead to the products, and those were at most 0.5 eV lower.", "As a test of the program alone, VASP made r²SCAN+rVV10 single points on the same structures for 1099 steps of smaller fragments without spin. Its barriers differed from our DFT code's by a mean 0.004 eV (0.6% of their mean size), and by at most 0.03."], "outcome": "The top is a saddle that was converged on DFT's forces, with a negative curvature along its mode. DFT relaxations from its two sides gave the structures before and after it. Those could stop at 0.05 eV/Å, so either may be a shelf and no true minimum.", "top_above_the_reactants_eV": {"rev-vdW-DF2": 0.84, "r²SCAN+rVV10": 1.0, "optB88-vdW": 0.82, "RPBE": 0.83, "range": "0.18 eV, 21% of their mean size (0.18 eV without RPBE)"}, "reaction_energy_eV": {"rev-vdW-DF2": -0.07, "r²SCAN+rVV10": 0.04, "optB88-vdW": 0.0, "RPBE": -0.04, "range": "0.11 eV, of values near zero (0.11 eV without RPBE)", "signs": "differ"}, "rates": {"about": "By transition-state theory, at kT/h over the highest in free energy of the top and the two sides, with no tunnelling, diffusion or count of equivalent paths. Where two fragments meet, a constant is per site, and is to be multiplied by both coverages. The adsorbate's atoms vibrate harmonically on a rigid slab, with imaginary modes and those under 50 cm⁻¹ raised to that, which understates the entropy of what is loosely bound.", "°C": [200, 300, 400], "forward": {"rev-vdW-DF2_zero_point_change_to_the_top_eV": 0.01, "rev-vdW-DF2_prefactor_over_the_top_at_300_°C_per_s": "5.3e+12", "log10_rate_constant_per_s": {"rev-vdW-DF2": [3.7, 5.3, 6.4], "r²SCAN+rVV10": [2.0, 3.9, 5.2], "optB88-vdW": [3.9, 5.5, 6.6], "RPBE": [3.8, 5.4, 6.5], "range": [1.9, 1.6, 1.4], "range_without_RPBE": [1.9, 1.6, 1.4]}}, "backward": {"rev-vdW-DF2_zero_point_change_to_the_top_eV": -0.01, "rev-vdW-DF2_prefactor_over_the_top_at_300_°C_per_s": "3.2e+12", "log10_rate_constant_per_s": {"rev-vdW-DF2": [2.9, 4.6, 5.8], "r²SCAN+rVV10": [2.3, 4.1, 5.4], "optB88-vdW": [3.8, 5.4, 6.4], "RPBE": [3.3, 4.9, 6.0], "range": [1.5, 1.3, 1.0], "range_without_RPBE": [1.5, 1.3, 1.0]}}}, "in_rev-vdW-DF2": {"apart": {"MoN(PF3)2*": "Mo to 4 Mo; F to 1 Mo (×3); P to 1 Mo (×2); N to 2 Mo", "MoN(PF3)*": "Mo to 4 Mo; P to 1 Mo; N to 2 Mo", "PF3*": "F to 1 Mo; P to 2 Mo"}, "along_the_path": {"before": {"eV_against_the_top_on_the_structures_mesh": -0.02, "parting_Mo1–F4_Å": 2.41, "bonded": "Mo to 2 Mo and 1 N; P to 1 Mo; F to 1 Mo; N to 2 Mo"}, "top": {"eV_against_the_top_on_the_structures_mesh": 0.0, "parting_Mo1–F4_Å": 2.69, "bonded": "Mo to 2 Mo and 1 N; P to 1 Mo; F to 1 Mo; N to 2 Mo"}, "after": {"eV_against_the_top_on_the_structures_mesh": -0.11, "parting_Mo1–F4_Å": 3.73, "bonded": "Mo to 2 Mo and 1 N; P to 1 Mo; F to 1 Mo; N to 2 Mo"}}, "at_the_top": {"bonds_to_the_slab_Å": {"Mo1–N(s)": [2.19], "Mo1–Mo(s)": [2.28, 2.68], "P3–Mo(s)": [2.37], "F6–Mo(s)": [2.33], "N10–Mo(s)": [2.01, 2.05]}, "own_bonds_Å": {"F2–P3": 1.59, "P3–F4": 1.63, "P3–F5": 1.58, "Mo1–P7": 2.4, "F6–P7": 1.71, "P7–F8": 1.6, "P7–F9": 1.61, "Mo1–N10": 1.99}, "bader_charge_e": -1.1, "bader_charges_e": {"Mo1": 0.88, "F2": -0.81, "P3": 2.11, "F4": -0.8, "F5": -0.8, "F6": -0.8, "P7": 1.88, "F8": -0.78, "F9": -0.82, "N10": -1.17}, "work_function_eV": {"clean": 4.16, "with_it": 4.52}, "d_band_centre_of_the_bonded_atoms_when_clean_eV": -0.32, "largest_move_of_a_slab_atom_Å": 0.3, "wavenumbers_cm-1": "39i 35 51 65 68 85 111 121 133 170 178 180 191 228 235 276 314 328 338 347 462 471 492 500 566 654 718 761 782 814", "structure_Å": "Mo1 0.00 0.00 1.56; F2 0.05 4.14 2.71; P3 1.25 3.24 2.17; F4 0.90 1.98 3.15; F5 2.42 3.81 3.07; F6 -2.60 2.39 2.01; P7 -2.05 0.85 2.48; F8 -2.04 1.31 4.01; F9 -3.55 0.26 2.49; N10 1.96 0.03 1.23; Mo(s) -0.75 0.91 -0.39; N(s) -0.67 -1.52 0.14; Mo(s) 1.53 -1.34 -0.18; Mo(s) 1.47 2.96 -0.18; Mo(s) -2.90 2.86 -0.25; Mo(s) 3.35 0.68 -0.13"}}, "notes": ["Whatever has over nine atoms other than H is in a wider cell than the rest. Each energy is taken against its own cell's clean slab."], "notes_on_the_results": {"doubts": ["MoN(PF3)* has a ligand that touches its Mo only by another atom than the usual P, which is 3.33 Å away."]}, "run_times": ["a search for a fragment's poses with the learned potential PET-MAD (172 atoms): 2,730 s on 16 vCPUs (Intel Xeon).", "a search for a step's saddles with the learned potential PET-MAD (172 atoms): 5,887 s on 16 vCPUs (AMD EPYC).", "rev-vdW-DF2 search for a saddle and its ends in our DFT code, with the learned potential PET-MAD choosing the steps, 2 runs (172 atoms): 2,655 to 3,526 s each on 16 vCPUs (AMD EPYC, Intel Xeon).", "rev-vdW-DF2 relaxation of a slab in our DFT code (162 atoms): 446 s on 16 vCPUs (Intel Xeon).", "rev-vdW-DF2 single point on a slab in our DFT code, with a search for lower electronic states, 3 runs (162 to 172 atoms): 73 to 807 s each on 16 vCPUs (AMD EPYC, Intel Xeon).", "r²SCAN+rVV10 single point on a slab in our DFT code, with a search for lower electronic states, 2 runs (162 to 172 atoms): 229 to 417 s each on 16 vCPUs (AMD EPYC, Intel Xeon).", "optB88-vdW single point on a slab in our DFT code, with a search for lower electronic states, 2 runs (162 to 172 atoms): 88 to 253 s each on 16 vCPUs (Intel Xeon).", "RPBE single point on a slab in our DFT code, with a search for lower electronic states, 2 runs (162 to 172 atoms): 68 to 152 s each on 16 vCPUs (AMD EPYC, Intel Xeon).", "searches for saddles and their ends with a learned potential, and not DFT (172 atoms): 44 s on one shared H100.", "rev-vdW-DF2 force constants of an adsorbate by finite differences in our DFT code, 2 runs (172 atoms): 3,596 to 4,309 s each on 16 vCPUs (Intel Xeon)."]}